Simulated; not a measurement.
{"property": "formation energy and charge levels of a defect in a 2D semiconductor or insulator", "host": "monolayer SnS₂ (1T)", "formula": "SnS2", "defect": "C on a site of Sn beside a vacancy on a site of S", "symbol": "C_Sn–v_S", "series": ["Atoms on a site of Sn, beside a vacancy on a site of S, in monolayer SnS₂, with what is put in changing", "Monolayers with C on the site of a cation beside a vacancy on the site of an anion, with the host changing"], "method": "Plane-wave PAW DFT in our DFT code, on a free-standing monolayer that repeats only in its plane, with no symmetry and no vibrations. r²SCAN+rVV10 made 79 rough relaxations in a cell of 36 sites at one k-point, from different sites, remade bonds, random moves and net spins, and from the lowest neutral shapes among 120 relaxations in a learned potential. The search had no starts from the learned potential PET-MAD. In 3,051 other cases its starts gave a neutral form over 0.1 eV (4% of a typical gap) below the other first starts' in 1.0%, and such a form of another defect in 2.4%. That test covered only neutral states. r²SCAN+rVV10 relaxed the lowest few at each charge in the main cell of 108 sites at Γ, and HSE06, which has no dispersion here, relaxed the lowest few of those, and each charge's shape at the next. r²SCAN+rVV10 also tried HSE06's lowest. rev-vdW-DF2 relaxed only r²SCAN+rVV10's lowest, or failing that HSE06's. Each of these three functionals has its own lattice, which is held. Forces were brought under 0.025 eV/Å. The charges from −2 to +2 were tried. The screened hybrid is a single point on HSE06's structure. It is r²SCAN with a share of exact exchange that follows the sheet's calculated screening, from 13% at short range to 100% at long range. Spin–orbit coupling is only in the values that name it, which are single points with any moment along the normal. Each listed charge's lowest state in the main cell was tested by our DFT code's search for lower electronic states. A charged cell is corrected to a lone defect by our own form of the dielectric-slab correction (after Komsa and others, Phys. Rev. X 4, 031044), with r²SCAN+rVV10's static polarisabilities and the far atoms' potentials.", "lab_check_and_known_error": "This kind missed its lab check for levels, sites and ionisation energies, and passed it for the type of doping. The levels were measured by tunnelling in Mo and W dichalcogenides on substrates, while these sheets are free, and are themselves uncertain by 0.1 to 0.35 eV. With spin–orbit shifts added, HSE06's one-electron levels missed 21 measured depths by 0.30 eV on average (14% of the gap, against a mark of 10%), mostly by being shallower, and ordered 87% of clearly different pairs rightly. Its charge transition levels missed 12 by 0.29 eV (15%), the screened hybrid's by 0.27 (14%), and both ordered only 55% rightly. HSE06 had the measured type of doping in 24 of 26 cases, and the site, shape or spin in 10 of 14, some of them measured on thicker crystals, and two hosts' ionisation energies missed by 3% on average. Before doubtful measurements were set aside those were 25 of 29, 10 of 15 and, for three hosts, 6%. No formation energy was checked against a measurement. In r²SCAN+rVV10, and mostly in Mo and W dichalcogenides, a cell about twice as large moved formation energies and levels by 0.02 eV on average (under 1% of the mean energy or gap), though a shallow carrier's can move by 0.2. In that functional VASP repeated 49 formation energies to 0.02 eV on average (0.7% of their mean size), and 99 levels to under 0.01 eV (0.3% of the gap). In 59 cases from across this kind, a search with three times the starts found an HSE06 state that was over 0.1 eV lower (4% of a typical gap) at 10 of 195 charges, by up to 0.85 eV, though at none in a Mo or W dichalcogenide.", "definitions": "A defect counts as named while its guests stay near their sites and no other atom leaves its own by most of a bond. Other defects of the same atoms, such as swaps, weren't searched in full. Charge transition levels are thermodynamic, between the lowest shapes and spins found at each charge, and include the weakly screened energy of charging a sheet in vacuum. Of the band gaps, only the screened hybrid's and G₀W₀'s have that energy too, so a level just beyond another method's edge (a negative depth) can be inside a free sheet's gap. The screened hybrid's depths can be a few tenths of an eV too large, as its gap is mostly wider than G₀W₀'s and lacks spin–orbit coupling. A substrate or a dielectric would narrow the gap, and make donors and acceptors shallower. A carrier spreads over the cell if its mean weight on the outer half of the atoms is over 60% of that on all. A charge that is only such a carrier isn't counted, and a method that doesn't hold a charge has no value for its levels. A defect that is positive at mid-gap acts as a donor, and one that is negative as an acceptor, while a neutral one may still be a deep trap. There two charges are given where a level lies within 0.1 eV, and a neutral defect's spread carrier counts as given up. The screening length is 2π times the in-plane polarisability. One-electron levels are Kohn–Sham eigenvalues above that method's valence band, aligned by the far atoms with no charge correction. They're among the ten bands on either side of the last filled one, less those that spread over the cell. Without spin or spin–orbit coupling each holds two electrons. HSE06's solid reservoirs have r²SCAN+rVV10's cells, which are scaled to its own minimum unless they hold layers, chains or molecules. In a limit that is rich in one of the host's elements, the monolayer sets the other's, and no further compound is considered. A method in which the monolayer is unstable against its elements has no such limits. Heights count from the bent sheet, and nearest atoms are in Å from the defect's middle, with z along the normal. Moments are Hirshfeld's. A small v is a vacancy.", "notes": ["C_Sn–v_S(0) is counted, in r²SCAN+rVV10 and the runs that start from it, with another shape. There: One C lies 0.62 Å along the normal and 1.09 Å sideways from a site of Sn, with 3 S at 1.72 (×2) and 1.74 Å. From it, that site's other neighbours are 2 S at 3.58 Å. Around a taken site of Sn, S–S has closed from 3.61 to 2.95 Å (×2) and S–S has closed from 3.66 to 3.02 Å. A site of S is empty, and around it Sn–Sn is 4.03 Å, against 3.66 Å in the perfect sheet. The two sites are 2.57 Å apart. The sheet bends by 0.3 Å across the cell."], "host_values": {"lattice_constants_Å": {"HSE06": [3.66], "r²SCAN+rVV10": [3.655], "rev-vdW-DF2": [3.683]}, "bonds_in_HSE06_Å": {"Sn–S": [2.56]}, "band_gap_eV": {"HSE06": 2.52, "screened hybrid": 3.58, "r²SCAN+rVV10": 1.95, "rev-vdW-DF2": 1.48, "r²SCAN+rVV10 with spin–orbit coupling": 1.96, "G₀W₀ from r²SCAN, on HSE06's structure": 3.38}, "valence_band_from_the_vacuum_eV": {"HSE06": -7.44, "screened hybrid": -8.03, "r²SCAN+rVV10": -7.11, "rev-vdW-DF2": -6.95, "r²SCAN+rVV10 with spin–orbit coupling": -7.11}, "static_screening_length_in_r²SCAN+rVV10_Å": 46.2, "carriers_trapped_by_the_perfect_sheet": {"about": "In the same cells and methods, the sheet with no defect was searched for a pair of holes or of electrons that traps itself, from joined atoms and broken bonds, and in HSE06 for a single carrier, from a few distortions. A positive depth means that they are lower trapped than in the band, and a negative one that the state is metastable. No barrier to trapping was calculated, and none of this was checked against a measurement.", "states": [{"carriers": "two holes", "structure_in_HSE06": "Of the host's atoms, these have drawn together: S–S from 3.66 to 2.11 Å. Of the host's atoms, these have drawn apart: S–Sn from 2.56 to 3.73 Å and S–Sn from 2.56 to 3.74 Å. The sheet bends by 0.2 Å across the cell.", "transition": "(+2/0)", "above_the_valence_band_eV": {"HSE06": 0.08, "screened hybrid": 0.51, "r²SCAN+rVV10": -0.37}}]}, "formation_energy_eV_per_formula_unit": {"HSE06": -1.36, "r²SCAN+rVV10": -1.38, "rev-vdW-DF2": -1.11}}, "formation_energy_when_neutral_eV": {"caution": "Some of these results are doubtful; see the notes after them.", "from graphite, α-Sn and α-S": {"HSE06": 5.28, "r²SCAN+rVV10": 5.57, "rev-vdW-DF2": 4.64}, "on the two limits": "They are lower bounds, since a guest's own compounds with the host's elements may form first, which can raise them by several eV.", "Sn-rich, with C from graphite": {"HSE06": 4.61, "r²SCAN+rVV10": 4.88, "rev-vdW-DF2": 4.09}, "S-rich, with C from graphite": {"HSE06": 3.93, "r²SCAN+rVV10": 4.19, "rev-vdW-DF2": 3.53}, "notes_on_the_results": {"caution": ["At the charge 0, r²SCAN+rVV10 has another shape or spin than HSE06, and rev-vdW-DF2 starts from that."]}}, "energy_to_part_it_into_its_two_neutral_defects_eV": {"HSE06": 1.2, "r²SCAN+rVV10": 1.25, "rev-vdW-DF2": 1.12}, "charge_with_the_Fermi_level_at_mid_gap": {"HSE06": "+1", "screened hybrid": "+1", "r²SCAN+rVV10": "+1", "rev-vdW-DF2": "+1 or 0"}, "charges_stable_within_the_gap": {"HSE06": [2, 1, 0, -1], "screened hybrid": [2, 1, 0, -1]}, "charge_transition_levels": [{"transition": "(+2/+1)", "from_the_vacuum_eV": {"HSE06": -6.6, "screened hybrid": -6.73, "r²SCAN+rVV10": -6.73, "rev-vdW-DF2": -6.75, "r²SCAN+rVV10 with spin–orbit coupling": -6.72}, "above_the_valence_band_eV": {"HSE06": 0.84, "screened hybrid": 1.3, "r²SCAN+rVV10": 0.39, "rev-vdW-DF2": 0.19, "r²SCAN+rVV10 with spin–orbit coupling": 0.39}, "below_the_conduction_band_eV": {"HSE06": 1.68, "screened hybrid": 2.29, "r²SCAN+rVV10": 1.57, "rev-vdW-DF2": 1.29, "r²SCAN+rVV10 with spin–orbit coupling": 1.57}}, {"transition": "(+1/0)", "caution": "Some of these results are doubtful; see the notes after them.", "from_the_vacuum_eV": {"HSE06": -5.79, "screened hybrid": -5.82, "r²SCAN+rVV10": -5.89, "rev-vdW-DF2": -6.13, "r²SCAN+rVV10 with spin–orbit coupling": -5.89}, "above_the_valence_band_eV": {"HSE06": 1.66, "screened hybrid": 2.2, "r²SCAN+rVV10": 1.22, "rev-vdW-DF2": 0.82, "r²SCAN+rVV10 with spin–orbit coupling": 1.22}, "below_the_conduction_band_eV": {"HSE06": 0.87, "screened hybrid": 1.38, "r²SCAN+rVV10": 0.73, "rev-vdW-DF2": 0.67, "r²SCAN+rVV10 with spin–orbit coupling": 0.74}, "notes_on_the_results": {"caution": ["At the charge 0, r²SCAN+rVV10 has another shape or spin than HSE06, and rev-vdW-DF2 starts from that."]}}, {"transition": "(0/-1)", "caution": "Some of these results are doubtful; see the notes after them.", "from_the_vacuum_eV": {"HSE06": -5.11, "screened hybrid": -5.2, "r²SCAN+rVV10": -5.09, "rev-vdW-DF2": -5.25, "r²SCAN+rVV10 with spin–orbit coupling": -5.09}, "above_the_valence_band_eV": {"HSE06": 2.33, "screened hybrid": 2.82, "r²SCAN+rVV10": 2.02, "rev-vdW-DF2": 1.69, "r²SCAN+rVV10 with spin–orbit coupling": 2.02}, "below_the_conduction_band_eV": {"HSE06": 0.19, "screened hybrid": 0.76, "r²SCAN+rVV10": -0.07, "rev-vdW-DF2": -0.21, "r²SCAN+rVV10 with spin–orbit coupling": -0.07}, "notes_on_the_results": {"caution": ["At the charge 0, r²SCAN+rVV10 has another shape or spin than HSE06, and rev-vdW-DF2 starts from that."]}}, {"transition": "(-1/-2)", "from_the_vacuum_eV": {"HSE06": -4.29, "screened hybrid": -4.25, "r²SCAN+rVV10": -4.35, "rev-vdW-DF2": -4.68, "r²SCAN+rVV10 with spin–orbit coupling": -4.35}, "above_the_valence_band_eV": {"HSE06": 3.15, "screened hybrid": 3.77, "r²SCAN+rVV10": 2.76, "rev-vdW-DF2": 2.26, "r²SCAN+rVV10 with spin–orbit coupling": 2.76}, "below_the_conduction_band_eV": {"HSE06": -0.63, "screened hybrid": -0.19, "r²SCAN+rVV10": -0.81, "rev-vdW-DF2": -0.78, "r²SCAN+rVV10 with spin–orbit coupling": -0.81}}], "agreement_of_the_methods": "HSE06, r²SCAN+rVV10 and rev-vdW-DF2 agree on the sign of the formation energy from the elements, and span 0.93 eV, or 17% of the largest. HSE06, screened hybrid, r²SCAN+rVV10 and rev-vdW-DF2 agree on its charge at mid-gap, though a level lies close to there. From the vacuum, the 4 functionals' (+2/+1) levels span 0.15 eV, or 6% of HSE06's gap. From the vacuum, the 4 functionals' (+1/0) levels span 0.34 eV, or 13% of HSE06's gap. From the vacuum, the 4 functionals' (0/-1) levels span 0.16 eV, or 6% of HSE06's gap. From the vacuum, the 4 functionals' (-1/-2) levels span 0.43 eV, or 17% of HSE06's gap.", "states": [{"charge": 2, "method": "HSE06", "net_spin_μB": 0, "structure": "One C lies 0.89 Å along the normal and 1.15 Å sideways from a site of Sn, with 3 S at 1.67, 1.70 and 1.76 Å. From it, that site's other neighbours are 2 S at 3.62 and 3.72 Å. Around a taken site of Sn, S–S has closed from 3.59 to 2.93 Å, S–S has closed from 3.66 to 2.94 Å and S–S has closed from 3.59 to 3.01 Å. A site of S is empty, and around it Sn–Sn is 4.09 Å, against 3.66 Å in the perfect sheet. The two sites are 2.57 Å apart. Of the host's atoms, these have drawn apart: S–Sn from 2.56 to 3.33 Å and S–Sn from 2.56 to 3.58 Å. The sheet bends by 0.3 Å across the cell.", "Bader_charges_e": ["C -0.65"], "one_electron_levels_in_the_gap_eV": {"HSE06": ["0.10: filled, 93% on S, 6% on Sn", "2.35: empty, 62% on S, 27% on Sn, 11% on C"], "r²SCAN+rVV10 with spin–orbit coupling": ["0.18 (×2): filled", "1.69 (×2): empty"]}, "charge_correction_eV": 2.37, "nearest_atoms": ["C -0.14 -1.46 0.99", "S -1.55 -0.95 1.71", "S 1.31 -1.56 1.86", "S -0.08 -2.06 -0.67", "S 1.78 0.66 -1.24", "S -1.75 0.75 -1.53", "Sn 2.11 2.91 -0.42", "Sn 1.92 -3.59 0.33", "Sn -1.98 2.92 -0.51", "Sn -1.86 -3.78 -0.02", "S -0.05 -4.69 1.55", "S 1.87 4.81 1.21", "S -1.74 4.80 1.17", "Sn -3.55 -0.22 -0.16", "S -3.55 1.88 1.27", "S 3.77 1.87 1.30", "S 0.09 3.86 -1.67", "Sn 3.85 -0.15 -0.23"]}, {"charge": 1, "method": "HSE06", "net_spin_μB": 1, "structure": "One C lies 0.63 Å along the normal and 1.10 Å sideways from a site of Sn, with 3 S at 1.72 (×2) and 1.74 Å. From it, that site's other neighbours are 2 S at 3.57 and 3.59 Å. Around a taken site of Sn, S–S has closed from 3.59 to 2.96 Å (×2) and S–S has closed from 3.66 to 3.02 Å. A site of S is empty, and around it Sn–Sn is 4.09 Å, against 3.66 Å in the perfect sheet. The two sites are 2.56 Å apart. The sheet bends by 0.3 Å across the cell.", "largest_moments_μB": ["C 0.32", "S 0.07", "Sn 0.06", "Sn 0.06", "S 0.05", "S 0.05"], "Bader_charges_e": ["C -0.49"], "one_electron_levels_in_the_gap_eV": {"HSE06": ["0.17: up, filled, 93% on S, 6% on Sn", "1.32: up, filled, 57% on S, 23% on C, 19% on Sn", "0.18: down, filled, 93% on S, 6% on Sn", "2.21: down, empty, 58% on S, 30% on Sn, 12% on C"], "r²SCAN+rVV10 with spin–orbit coupling": ["0.28 (×2): filled", "1.12: filled", "1.64: empty"]}, "charge_correction_eV": 0.59, "nearest_atoms": ["C 0.00 -1.44 0.65", "S 1.51 -1.35 1.48", "S -1.51 -1.35 1.47", "S 0.00 -2.15 -0.93", "S 1.79 0.74 -1.54", "S -1.80 0.74 -1.57", "Sn 1.91 -3.61 0.16", "Sn -1.91 -3.61 0.15", "Sn 2.04 2.90 -0.54", "Sn -2.04 2.89 -0.56", "S 0.00 -4.62 1.56", "S -1.80 4.78 1.13", "S 1.79 4.79 1.13", "S -3.60 1.85 1.23", "S 3.60 1.86 1.25", "Sn 3.60 -0.25 -0.20", "Sn -3.60 -0.25 -0.21", "S 0.00 3.87 -1.74"], "next_states_found": [{"higher_by_eV": {"HSE06": 0.45}, "net_spin_μB": 1, "structure": "One C lies 0.60 Å along the normal and 1.15 Å sideways from a site of Sn, with 3 S at 1.71 (×2) and 1.73 Å. From it, that site's other neighbours are 2 S at 3.31 and 3.83 Å. Around a taken site of Sn, S–S has closed from 3.59 to 2.96 Å (×2) and S–S has closed from 3.66 to 2.98 Å. A site of S is empty, and around it Sn–Sn is 4.06 Å, against 3.66 Å in the perfect sheet. The two sites are 2.56 Å apart. Of the host's atoms, these have drawn apart: S–Sn from 2.56 to 3.05 Å. The sheet bends by 0.2 Å across the cell."}]}, {"charge": 0, "method": "HSE06", "net_spin_μB": 0, "structure": "One C lies 0.66 Å along the normal and 1.25 Å sideways from a site of Sn, with 3 S at 1.66, 1.72 and 1.74 Å. From it, that site's other neighbours are 2 S at 3.40 and 3.80 Å. Around a taken site of Sn, S–S has closed from 3.59 to 2.92 Å, S–S has closed from 3.66 to 2.96 Å and S–S has closed from 3.59 to 2.98 Å. A site of S is empty, and around it Sn–Sn is 3.79 Å, against 3.66 Å in the perfect sheet. The two sites are 2.57 Å apart. Of the host's atoms, these have drawn apart: S–Sn from 2.56 to 3.02 Å. The sheet bends by 0.2 Å across the cell.", "Bader_charges_e": ["C -0.61"], "one_electron_levels_in_the_gap_eV": {"HSE06": ["0.04: filled, 92% on S, 8% on Sn", "0.09: filled, 92% on S, 8% on Sn", "0.44: filled, 94% on S, 5% on Sn", "1.00: filled, 62% on S, 32% on Sn, 6% on C", "2.33: empty, 60% on S, 26% on Sn, 14% on C"], "r²SCAN+rVV10 with spin–orbit coupling": ["0.41 (×2): filled", "1.40 (×2): filled"]}, "nearest_atoms": ["C 0.69 -1.18 -0.71", "S 1.40 0.03 -1.60", "S -0.24 -2.43 -1.45", "S 1.19 -1.38 0.94", "S -2.11 0.64 -1.40", "Sn 1.39 2.66 -0.12", "S -2.28 -1.53 1.64", "Sn 1.57 -3.82 0.00", "Sn 3.51 -0.46 -0.01", "Sn -2.38 2.83 -0.52", "S 3.39 -2.65 -1.39", "Sn -3.84 -0.41 0.08", "S -2.17 4.70 1.21", "Sn -2.23 -3.53 0.29", "S -3.95 1.80 1.34", "S 1.42 4.82 1.31", "S 3.42 1.56 1.42", "S -0.47 3.90 -1.75"], "next_states_found": [{"higher_by_eV": {"HSE06": 0.0}, "net_spin_μB": 0, "structure": "One C lies 0.61 Å along the normal and 1.09 Å sideways from a site of Sn, with 3 S at 1.71 (×2) and 1.73 Å. From it, that site's other neighbours are 2 S at 3.58 Å. Around a taken site of Sn, S–S has closed from 3.59 to 2.93 Å (×2) and S–S has closed from 3.66 to 3.02 Å. A site of S is empty, and around it Sn–Sn is 4.07 Å, against 3.66 Å in the perfect sheet. The two sites are 2.56 Å apart. The sheet bends by 0.3 Å across the cell."}, {"higher_by_eV": {"HSE06": 0.5}, "net_spin_μB": 2, "structure": "One C lies 0.63 Å along the normal and 1.06 Å sideways from a site of Sn, with 3 S at 1.72 Å. From it, that site's other neighbours are 2 S at 3.56 and 3.58 Å. Around a taken site of Sn, S–S has closed from 3.59 to 2.95 Å, S–S has closed from 3.59 to 2.96 Å and S–S has closed from 3.66 to 3.01 Å. A site of S is empty, and around it Sn–Sn is 4.08 Å, against 3.66 Å in the perfect sheet. The two sites are 2.56 Å apart. The sheet bends by 0.3 Å across the cell."}]}, {"charge": -1, "method": "HSE06", "net_spin_μB": 1, "structure": "One C lies 0.63 Å along the normal and 1.19 Å sideways from a site of Sn, with 3 S at 1.71 (×2) and 1.74 Å. From it, that site's other neighbours are 2 S at 3.43 and 3.74 Å. Around a taken site of Sn, S–S has closed from 3.59 to 2.95 Å (×2) and S–S has closed from 3.66 to 3.01 Å. A site of S is empty, and around it Sn–Sn is 3.74 Å, against 3.66 Å in the perfect sheet. The two sites are 2.57 Å apart. Of the host's atoms, these have drawn apart: S–Sn from 2.56 to 3.06 Å.", "largest_moments_μB": ["C 0.30", "S 0.14", "Sn 0.08", "S 0.07"], "Bader_charges_e": ["C -0.51"], "one_electron_levels_in_the_gap_eV": {"HSE06": ["0.02: up, filled, 93% on S, 7% on Sn", "0.07 (×2): up, filled, 92% on S, 8% on Sn", "0.12: up, filled, 92% on S, 8% on Sn", "0.50: up, filled, 94% on S, 5% on Sn", "0.82: up, filled, 66% on S, 30% on Sn, 5% on C", "1.74: up, filled, 59% on S, 21% on Sn, 20% on C", "0.02: down, filled, 93% on S, 7% on Sn", "0.08: down, filled, 92% on S, 8% on Sn", "0.12 (×2): down, filled, 92% on S, 7% on Sn", "0.53: down, filled, 94% on S, 5% on Sn", "0.96: down, filled, 65% on S, 32% on Sn"], "r²SCAN+rVV10 with spin–orbit coupling": ["0.03 (×2): filled", "0.09 (×3): filled", "0.11: filled", "0.16: filled", "0.19: filled", "0.62 (×2): filled", "0.78: filled", "0.89: filled", "1.58: filled"]}, "charge_correction_eV": 0.58, "nearest_atoms": ["C 0.67 -1.14 -0.66", "S 1.41 0.12 -1.55", "S -0.17 -2.44 -1.42", "S 1.20 -1.40 0.97", "Sn 1.30 2.56 0.29", "S -2.15 0.63 -1.50", "S -2.28 -1.54 1.60", "Sn 1.57 -3.82 -0.02", "Sn 3.46 -0.47 -0.05", "Sn -2.35 2.80 -0.52", "S 3.40 -2.68 -1.43", "Sn -3.82 -0.43 0.02", "Sn -2.17 -3.52 0.21", "S -2.18 4.68 1.25", "S -3.92 1.77 1.32", "S 1.43 4.95 1.50", "S -0.41 3.85 -1.65", "S 3.50 1.47 1.54"], "next_states_found": [{"higher_by_eV": {"HSE06": 0.22}, "net_spin_μB": 1, "structure": "One C lies 1.59 Å along the normal and 0.28 Å sideways from a site of Sn, with 3 S at 1.65, 1.74 and 1.76 Å. From it, that site's other neighbours are 2 S at 3.76 and 3.78 Å. Around a taken site of Sn, S–S has closed from 3.66 to 2.93 Å (×2) and S–S has closed from 3.66 to 3.03 Å. A site of S is empty, and around it Sn–Sn is 3.42 Å, against 3.66 Å in the perfect sheet. The two sites are 2.57 Å apart. Of the host's atoms, these have drawn apart: S–Sn from 2.56 to 3.18 Å and S–Sn from 2.56 to 3.54 Å. The sheet bends by 0.3 Å across the cell."}]}, {"charge": -2, "method": "HSE06", "net_spin_μB": 0, "structure": "One C lies 0.78 Å along the normal and 1.12 Å sideways from a site of Sn, with 3 S at 1.69, 1.71 and 1.73 Å. From it, that site's other neighbours are 2 S at 3.30 and 3.90 Å. Around a taken site of Sn, S–S has closed from 3.59 to 2.93 Å, S–S has closed from 3.59 to 2.96 Å and S–S has closed from 3.66 to 2.98 Å. A site of S is empty, and around it Sn–Sn is 3.73 Å, against 3.66 Å in the perfect sheet. The two sites are 2.56 Å apart. Of the host's atoms, these have drawn apart: S–Sn from 2.56 to 3.05 Å. The sheet bends by 0.3 Å across the cell.", "Bader_charges_e": ["C -0.56"], "one_electron_levels_in_the_gap_eV": {"HSE06": ["0.09: filled, 92% on S, 7% on Sn", "0.16 (×2): filled, 92% on S, 7% on Sn", "0.50: filled, 94% on S, 5% on Sn", "0.94: filled, 66% on S, 31% on Sn", "1.71: filled, 66% on S, 29% on Sn, 5% on C"], "r²SCAN+rVV10 with spin–orbit coupling": ["0.01 (×2): filled", "0.09 (×2): filled", "0.12 (×2): filled", "0.19 (×2): filled", "0.62 (×2): filled", "0.85 (×2): filled", "1.69 (×2): filled"]}, "charge_correction_eV": 2.33, "nearest_atoms": ["C 0.65 -1.06 -0.77", "S -0.30 -2.32 -1.40", "S 1.07 -1.04 0.89", "S 1.48 0.04 -1.81", "Sn 1.33 2.48 0.02", "S -2.12 0.59 -1.44", "S -2.31 -1.55 1.71", "Sn 3.46 -0.50 -0.14", "Sn 1.54 -3.80 0.24", "Sn -2.34 2.79 -0.56", "S 3.49 -2.64 -1.42", "Sn -3.81 -0.46 0.08", "S -2.15 4.63 1.19", "Sn -2.16 -3.58 0.37", "S -3.94 1.75 1.33", "S 1.44 4.83 1.34", "S 3.49 1.49 1.39", "S -0.46 3.85 -1.80"]}], "lowest_neutral_shapes_of_the_search": [{"method": "r²SCAN+rVV10, roughly, in the small cell", "above_the_lowest_eV": 0.0, "net_spin_μB": 0, "structure": "One C lies 0.62 Å along the normal and 1.06 Å sideways from a site of Sn, with 3 S at 1.72 (×2) and 1.74 Å. From it, that site's other neighbours are 2 S at 3.54 Å. Around a taken site of Sn, S–S has closed from 3.61 to 2.94 Å, S–S has closed from 3.61 to 2.95 Å and S–S has closed from 3.66 to 3.02 Å. A site of S is empty, and around it Sn–Sn is 4.02 Å, against 3.66 Å in the perfect sheet. The two sites are 2.57 Å apart. The sheet bends by 0.2 Å across the cell."}, {"method": "r²SCAN+rVV10, roughly, in the small cell", "above_the_lowest_eV": 0.02, "net_spin_μB": 0, "structure": "One C lies 0.63 Å along the normal and 1.16 Å sideways from a site of Sn, with 3 S at 1.68 and 1.74 (×2) Å. From it, that site's other neighbours are 2 S at 3.28 and 3.77 Å. Around a taken site of Sn, S–S has closed from 3.61 to 2.93 Å, S–S has closed from 3.66 to 2.98 Å and S–S has closed from 3.61 to 3.00 Å. A site of S is empty, and around it Sn–Sn is 3.73 Å, against 3.66 Å in the perfect sheet. The two sites are 2.57 Å apart."}, {"method": "r²SCAN+rVV10, roughly, in the small cell", "above_the_lowest_eV": 0.08, "net_spin_μB": 0, "structure": "One C lies 1.45 Å along the normal and 0.09 Å sideways from a site of Sn, with 3 S at 1.70 and 1.73 (×2) Å. From it, that site's other neighbours are 2 S at 3.71 and 3.74 Å. Around a taken site of Sn, S–S has closed from 3.66 to 2.96 Å, S–S has closed from 3.66 to 2.97 Å and S–S has closed from 3.66 to 2.99 Å. A site of S is empty, and around it Sn–Sn is 3.18 Å, against 3.66 Å in the perfect sheet. The two sites are 2.57 Å apart. Of the host's atoms, these have drawn together: Sn–Sn from 3.66 to 3.18 Å. Of the host's atoms, these have drawn apart: S–Sn from 2.57 to 3.05 Å."}, {"method": "r²SCAN+rVV10, roughly, in the small cell", "above_the_lowest_eV": 1.0, "net_spin_μB": 0, "structure": "One C lies 1.72 Å along the normal and 0.57 Å sideways from a site of Sn, with 2 S at 1.63 Å. From it, that site's other neighbours are 3 S at 3.68 and 3.83 (×2) Å. Around a taken site of Sn, S–S has closed from 3.66 to 3.04 Å. A site of S is empty, and around it Sn–Sn is 4.07 Å, against 3.66 Å in the perfect sheet. The two sites are 2.57 Å apart. Of the host's atoms, these have drawn apart: S–Sn from 2.57 to 3.10 Å."}], "run_times": ["r²SCAN+rVV10 single point in our DFT code (36 atoms): 12 s on 4 vCPUs (AMD EPYC).", "r²SCAN+rVV10 rough relaxations of the search, up to eight in turn, in our DFT code, 14 runs (35 atoms): 50 to 684 s each on 4 vCPUs (AMD EPYC 9755).", "relaxations with a learned potential, and not DFT (35 atoms): 6 s on one shared H100.", "r²SCAN+rVV10 single point in our DFT code, 7 runs (107 to 108 atoms): 27 to 183 s each on 16 vCPUs (AMD EPYC, AMD EPYC 9755).", "r²SCAN+rVV10 relaxation in our DFT code, 13 runs (107 atoms): 154 to 376 s each on 16 vCPUs (AMD EPYC 9755, Intel Xeon 6975P-C).", "HSE06 single point in our DFT code (108 atoms): 14 s on one H100.", "HSE06 relaxation in our DFT code, 14 runs (107 atoms): 13 to 28 s each on one H100.", "HSE06 search for a lower electronic state in our DFT code, 6 runs (107 atoms): 25 to 34 s each on one H100.", "r²SCAN+rVV10 search for a lower electronic state in our DFT code, 6 runs (107 atoms): 194 to 402 s each on 16 vCPUs (AMD EPYC 9755, Intel Xeon Platinum 8375C).", "screened hybrid single point in our DFT code (108 atoms): 26 s on one H200.", "screened hybrid single point with a search for a lower electronic state in our DFT code, 5 runs (107 atoms): 35 to 77 s each on one H100.", "rev-vdW-DF2 single point in our DFT code (108 atoms): 23 s on 16 vCPUs (AMD EPYC).", "rev-vdW-DF2 relaxation with a search for a lower electronic state in our DFT code, 5 runs (107 atoms): 144 to 349 s each on 16 vCPUs (AMD EPYC 9755).", "r²SCAN+rVV10 spin–orbit single point in our DFT code (108 atoms): 13 s on one H200.", "r²SCAN+rVV10 spin–orbit single point with a search for a lower electronic state in our DFT code, 5 runs (107 atoms): 10 to 25 s each on one H100."]}